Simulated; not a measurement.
{"formula": "CoC2O4·2H2O", "space_group": "C2/c", "property": "electric field gradients and quadrupole couplings", "method": {"name": "r²SCAN+U+rVV10 (U = 2.3 eV on Co)", "program": "dft", "known_error": "In our tests on 74 crystals, none a known magnet or with a U, 83 quadrupole couplings lay typically 10% from the measured ones, but small ones can be far off, and in four salts with nearly degenerate d orbitals Fe's Mössbauer splittings were mostly 1.6 to 3 times too large."}, "notes": ["The gradients are for atoms at rest. Vzz is the tensor's principal value of largest size. A coupling is the size of eQVzz/h, for the isotope's tabulated quadrupole moment Q (Stone, IAEA, INDC(NDS)-0833, 2021). A site's number counts its element's sites in the structure's order.", "The gradients are those of the magnetic state, whose order, uneven filling of the orbitals or slight distortion can give a site a gradient or an asymmetry that the structure's symmetry forbids. Where it makes a site's atoms differ, the largest is given. An NQR line leaves out the hyperfine field of that order, which would split it.", "Our tests had no ²H. Where water or a CH₃, NH₃ or NH₄ group turns, a measured coupling is an average, and can be far smaller.", "The remaining notes are on the crystal's structure and ground state.", "In our tests on oxides, the gap in r²SCAN with a U missed measured ones by 0.5 eV on average, and was about as often too wide as too narrow.", "r²SCAN+U+rVV10 can choose the wrong magnetic order, or give one to a crystal that really has none."], "caution": "Some of these results are doubtful; see the notes after them.", "structure": {"cell": {"a": 11.061, "b": 5.441, "c": 9.382, "beta": 124.47}, "sites": [["Co", "4e", 0, 0.0605, 0.25], ["H", "8f", 0.1681, 0.1531, 0.1434], ["H", "8f", 0.2307, 0.3784, 0.6522], ["C", "8f", 0.0511, 0.4382, 0.8505], ["O", "8f", 0.0885, 0.3565, 0.4247], ["O", "8f", 0.0888, 0.2327, 0.9235], ["O", "8f", 0.1837, 0.0559, 0.2403]], "relaxed_in": "r²SCAN+U+rVV10 (U = 2.3 eV on Co)", "starting_structure": "a measured one from the Crystallography Open Database"}, "values": {"sites": {"Co": {"Vzz_1e21_V_per_m2": 10.8, "asymmetry": 0.08, "Vzz_axis": "at 48° to its shortest bond (to O)", "isotope": "59Co", "quadrupole_coupling_size_MHz": 110, "highest_NQR_line_MHz": 23.6}, "H1": {"Vzz_1e21_V_per_m2": 3.45, "asymmetry": 0.1, "isotope": "2H", "quadrupole_coupling_size_MHz": 0.238, "highest_NQR_line_MHz": 0.185}, "H2": {"Vzz_1e21_V_per_m2": 3.44, "asymmetry": 0.1, "isotope": "2H", "quadrupole_coupling_size_MHz": 0.237, "highest_NQR_line_MHz": 0.184}, "C": {"Vzz_1e21_V_per_m2": 3.55, "asymmetry": 0.28}, "O1": {"Vzz_1e21_V_per_m2": -10.7, "asymmetry": 0.73, "isotope": "17O", "quadrupole_coupling_size_MHz": 6.61, "highest_NQR_line_MHz": 1.83}, "O2": {"Vzz_1e21_V_per_m2": -10.8, "asymmetry": 0.74, "isotope": "17O", "quadrupole_coupling_size_MHz": 6.7, "highest_NQR_line_MHz": 1.85}, "O3": {"Vzz_1e21_V_per_m2": -12.3, "asymmetry": 0.82, "isotope": "17O", "quadrupole_coupling_size_MHz": 7.61, "highest_NQR_line_MHz": 2.07}}}, "ground_state": {"method": "r²SCAN+U+rVV10", "program": "dft", "energy_above_hull_meV_per_atom": 41, "magnetic_order": "antiferromagnetic"}, "notes_on_the_results": {"notes": ["Among the atoms of Co, Vzz lies along 2 different directions.", "By Löwdin's projections, Co's d orbitals hold 7.22 electrons, and dxy + dx²−y² − (dxz + dyz)/2 − dz² is +0.48, with z along the axis of Vzz. These counts move charge from anions to cations, so they compare only between sites with like neighbours, and to about 0.03 electron. A positive imbalance makes Vzz more positive, but uneven p orbitals, which aren't counted, often outweigh it.", "Where the asymmetry is near 1, Vzz's sign and axis say little.", "The remaining notes are on the crystal's structure and ground state.", "Its volume ends 6% smaller than in the measured structure from which it began. The calculation leaves out thermal and zero-point expansion.", "The electrons with a U may settle in several states, and this is the lowest that a search found in this cell."]}, "run_times": {"this_property": ["r²SCAN+U+rVV10 single point with electric field gradients (52 atoms, 96 k-points, spin-polarised): 3.5 min on 16 vCPUs (AMD EPYC).", "r²SCAN+U+rVV10 single point (52 atoms, 96 k-points, spin-polarised): 4.1 min on 16 vCPUs (AMD EPYC).", "Together these used 2.0 vCPU-hours."]}}